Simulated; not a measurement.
{"formula": "Ca3Sn2S7", "space_group": "P6_3", "property": "band gap under pressure", "method": {"name": "r²SCAN+rVV10, from cells of slightly less and more volume with the shape and atoms relaxed, at 0 K", "program": "dft", "known_error": "In our tests of r²SCAN on nine mostly stiff crystals without moments, the gap's dE/d ln V was on average 1.0 eV from the measured one and its dE/dP 7 meV per GPa, though a soft crystal's error per GPa can be many times that."}, "notes": ["The slopes leave out spin–orbit coupling, which can change them.", "The remaining notes are on the crystal's structure and ground state.", "The gap in r²SCAN+rVV10 is typically 20 to 30% too narrow, by our tests."], "structure": {"cell": {"a": 10.52, "c": 6.448}, "sites": [["Ca", "6c", 0.1237, 0.4113, 0], ["Sn", "2a", 0, 0, 0.0167], ["Sn", "2b", "1/3", "2/3", 0.5844], ["S", "2b", "1/3", "2/3", 0.2179], ["S", "6c", 0.057, 0.8449, 0.2652], ["S", "6c", 0.1099, 0.6243, 0.7484]], "relaxed_in": "r²SCAN+rVV10", "starting_structure": "a calculated one from the Open Quantum Materials Database"}, "values": {"gap_slope_with_pressure_meV_per_GPa": 28.7, "gap_slope_with_log_volume_eV": -1.3, "least_direct_gap_slope_with_log_volume_eV": -1.39, "hydrostatic_bulk_modulus_GPa": 45.4}, "ground_state": {"method": "r²SCAN+rVV10", "program": "dft", "energy_above_hull_meV_per_atom": 58, "band_gap_eV": 1.83, "band_gap_with_spin_orbit_eV": 1.83, "magnetic_order": "none"}, "notes_on_the_results": {"notes": ["With 2% less and more volume (steps of 0.02 in ln V), and the shape and atoms relaxed, the pressure changes by +0.94 and −0.87 GPa, which is a bulk modulus of 45.4 GPa. Each 1% of volume changes a by 0.41% and c by 0.18%.", "The r²SCAN+rVV10 gap changes by +24 meV when squeezed and by −28 meV when stretched, so dE/d ln V is −1.30 eV and dE/dP is 28.7 meV per GPa.", "The least direct gap changes by +28 meV when squeezed and by −28 meV when stretched, so its dE/d ln V is −1.39 eV and its dE/dP is 30.6 meV per GPa."]}, "run_times": {"this_property": ["r²SCAN+rVV10 relaxation in a fixed cell, 5 runs (24 atoms, 96 k-points): from 19 s (3 steps) to 54 s (1 step) on 16 vCPUs, summing to 2.9 min.", "r²SCAN+rVV10 single point with band energies, 3 runs (24 atoms, 36 k-points): from 21 s to 25 s (both of those: bands at 33 k-points) on 16 vCPUs (AMD EPYC), summing to 70 s.", "Together these used 65 vCPU-minutes."]}}